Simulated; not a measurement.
{"formula": "CrPd14Sn", "space_group": "P4/mmm", "property": "magnetic ground state among collinear orders", "method": {"name": "r²SCAN", "program": "dft", "known_error": "On metals of V to Ni other than oxides and halides in our tests, it told rightly whether a magnet has a net moment or is an antiferromagnet in 82 of 96, made strong magnets' net moments 14% too large on average, and gave moments to 13 of 22 that have no magnetic order. Its competing phases and elements may have used any of our builds. Put on one zero, their energies agreed within 0.13 meV per atom in nine of ten, but about one magnetic run in fifty ended in another state."}, "notes": ["The moments are spins alone, and a site's is that within a sphere whose radius is about 0.4 of its atom's shortest bond.", "A label such as Pd1 counts that element's sites, in the structure's order.", "The values with spin–orbit coupling rest on a further run, with no atom moved and the spins started along c. All the others leave it out.", "The polarisation is averaged over about 0.1 eV.", "Moments that are too large can reverse the polarisation's sign, as they do in iron.", "r²SCAN puts the magnetic metals Cr, Fe and Co too low in energy beside many of their compounds, so one that has been made can seem unstable, most of all where that element is among its competing phases.", "In our tests r²SCAN made most magnetic metals' net moments too large, a few by over half. A weak moment can be several times too large, and even a large one may not be real."], "caution": "Some of these results are doubtful; see the notes after them.", "structure": {"cell": {"a": 5.569, "c": 7.81}, "sites": [["Cr", "1a", 0, 0, 0], ["Pd", "1b", 0, 0, 0.5], ["Pd", "1d", 0.5, 0.5, 0.5], ["Pd", "2e", 0, 0.5, 0.5], ["Pd", "2f", 0, 0.5, 0], ["Pd", "8r", 0.248, 0.248, 0.2482], ["Sn", "1c", 0.5, 0.5, 0]], "relaxed_in": "r²SCAN", "starting_structure": "a calculated one from the Alexandria database"}, "values": {"magnetic_order": "ferromagnetic", "kind_of_order_is_decided_in_this_method": false, "net_moment_μB_per_formula_unit": 3.0, "magnetisation_T": 0.14, "site_moments_μB": {"Cr": 3.36, "Pd1": 0.09, "Pd2": -0.18, "Pd3": -0.08, "Pd5": -0.05}, "spin_polarisation_at_fermi_level_percent": 29, "with_spin_orbit": {"sizes_of_spin_moments_μB": {"Cr": 3.36, "Pd": {"from": 0.03, "to": 0.17}}, "net_spin_moment_μB_per_formula_unit": 2.97}, "without_it_on_the_same_k_points": {"sizes_of_spin_moments_μB": {"Cr": 3.36, "Pd": {"from": 0.04, "to": 0.19}}, "net_spin_moment_μB_per_formula_unit": 2.73}, "list_of_orders": [{"order": "spins opposed in none of the Cr–Cr pairs at 5.57 Å and all at 7.81 Å", "energy_meV_per_magnetic_atom": -2.0}, {"order": "spins opposed in half of the Cr–Cr pairs at 5.57 Å and none at 7.81 Å", "energy_meV_per_magnetic_atom": -0.5}, {"order": "parallel spins", "energy_meV_per_magnetic_atom": 0}, {"order": "spins opposed in 3/4 of the Cr–Cr pairs at 5.57 Å and none at 7.81 Å", "energy_meV_per_magnetic_atom": 10.3}, {"order": "spins opposed in all of the Cr–Cr pairs at 5.57 Å and all at 7.81 Å", "energy_meV_per_magnetic_atom": 17.9}]}, "ground_state": {"method": "r²SCAN", "program": "dft", "energy_above_hull_meV_per_atom": 16}, "notes_on_the_results": {"notes": ["By their coarse meshes of k-points, the list's energies can be several meV off.", "The magnetic order is undecided, since the lowest states are too close to rank with confidence. One of them has opposed spins and no net moment, and the values are for another.", "This is the lowest state found from seven collinear starts. The list's distances and energies, per Cr, are from rougher runs with fewer k-points, on the structure relaxed from parallel spins. With the two compared states relaxed and with the full k-points, the best other state lies 3.2 meV per Cr higher. The list leaves out further states, from +11.8 up."]}}